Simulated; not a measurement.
{"formula": "RbCdFeCl5", "space_group": "C2/c", "property": "electric field gradients and quadrupole couplings", "method": {"name": "r²SCAN+U+rVV10 (U = 2.5 eV on Fe)", "program": "dft", "known_error": "In our tests on 74 crystals, none a known magnet or with a U, 83 quadrupole couplings lay typically 10% from the measured ones, but small ones can be far off, and in four salts with nearly degenerate d orbitals Fe's Mössbauer splittings were mostly 1.6 to 3 times too large."}, "notes": ["The gradients are for atoms at rest. Vzz is the tensor's principal value of largest size. A coupling is the size of eQVzz/h, for the isotope's tabulated quadrupole moment Q (Stone, IAEA, INDC(NDS)-0833, 2021). A site's number counts its element's sites in the structure's order.", "The gradients are those of the magnetic state, whose order, uneven filling of the orbitals or slight distortion can give a site a gradient or an asymmetry that the structure's symmetry forbids. Where it makes a site's atoms differ, the largest is given. An NQR line leaves out the hyperfine field of that order, which would split it.", "The remaining notes are on the crystal's structure and ground state.", "In our tests on five chlorides and bromides, the gap in r²SCAN with a U was up to 1.5 eV too narrow.", "r²SCAN+U+rVV10 can choose the wrong magnetic order, or give one to a crystal that really has none."], "caution": "The crystal's structure or ground state is in some doubt; see the notes after the results.", "structure": {"cell": {"a": 8.659, "b": 11.847, "c": 9.271, "beta": 111.03}, "sites": [["Rb", "4e", 0, 0.35, 0.25], ["Cd", "4a", 0, 0, 0], ["Fe", "4e", 0, 0.6851, 0.25], ["Cl", "4e", 0, 0.0798, 0.25], ["Cl", "8f", 0.1136, 0.204, 0.6076], ["Cl", "8f", 0.1828, 0.4252, 0.9462]], "relaxed_in": "r²SCAN+U+rVV10 (U = 2.5 eV on Fe)", "starting_structure": "a calculated one from the Alexandria database"}, "values": {"sites": {"Rb": {"Vzz_1e21_V_per_m2": 3.96, "asymmetry": 0.19, "isotope": "87Rb", "quadrupole_coupling_size_MHz": 12.8, "highest_NQR_line_MHz": 6.43}, "Cd": {"Vzz_1e21_V_per_m2": -8.83, "asymmetry": 0.59}, "Fe": {"Vzz_1e21_V_per_m2": 18.1, "asymmetry": 0.15}, "Cl1": {"Vzz_1e21_V_per_m2": 12.3, "asymmetry": 0.48, "Vzz_axis": "along c", "isotope": "35Cl", "quadrupole_coupling_size_MHz": 24.3, "highest_NQR_line_MHz": 12.6}, "Cl2": {"Vzz_1e21_V_per_m2": 8.7, "asymmetry": 0.42, "Vzz_axis": "at 24° to its shortest bond (to Fe)", "isotope": "35Cl", "quadrupole_coupling_size_MHz": 17.2, "highest_NQR_line_MHz": 8.84}, "Cl3": {"Vzz_1e21_V_per_m2": 9.09, "asymmetry": 0.38, "Vzz_axis": "at 17° to its shortest bond (to Fe)", "isotope": "35Cl", "quadrupole_coupling_size_MHz": 18.0, "highest_NQR_line_MHz": 9.2}}}, "ground_state": {"method": "r²SCAN+U+rVV10", "program": "dft", "energy_above_hull_meV_per_atom": 51, "magnetic_order": "antiferromagnetic"}, "notes_on_the_results": {"notes": ["By Löwdin's projections, Cl1's p orbital along the axis of Vzz holds 1.79 electrons, and the two across it 1.95 each on average; Cl2's p orbital along the axis of Vzz holds 1.82 electrons, and the two across it 1.93 each on average; Cl3's p orbital along the axis of Vzz holds 1.81 electrons, and the two across it 1.94 each on average. These counts move charge from anions to cations, so they compare only between sites with like neighbours, and to about 0.03 electron. In our tests an imbalance of under 0.2 electron followed the gradient poorly.", "The remaining notes are on the crystal's structure and ground state.", "The electrons with a U may settle in several states, and this is the lowest that a search found in this cell."]}, "run_times": {"this_property": ["r²SCAN+U+rVV10 single point with electric field gradients (32 atoms, 48 k-points, spin-polarised): 71 s on 16 vCPUs (Intel Xeon).", "r²SCAN+U+rVV10 single point (32 atoms, 48 k-points, spin-polarised): 2.2 min on 16 vCPUs (Intel Xeon).", "Together these used 54 vCPU-minutes."]}}